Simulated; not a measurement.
{"material": "amorphous Al₃₅Ti₇Te₅₈ oxide", "nominal_atomic_percent": {"Al": 12.39, "O": 64.6, "Te": 20.53, "Ti": 2.48}, "how_its_cells_were_made": "The learned potential PET-MAD-S 1.6 cooled 6 melts of about 98 atoms (starting temperature 2900 to 3400 K) at 64 to 75 K/ps, with its pressure corrected to DFT's, to 45% of their starting temperature, and then to 300 K in a few ps. VASP, in r²SCAN+rVV10 without spin, then relaxed each glass's atoms and volume at 0 K. Springs kept the hot anions from pairing. So fast a quench leaves more disorder than a real glass has, and the composition may really crystallise or unmix.", "cell": "Number 1 of 6. One cell's values scatter about the glass's.", "atoms_in_the_cell": {"Al": 12, "O": 64, "Te": 20, "Ti": 3}, "structure": {"method": "A learned potential's quench, last relaxed in r²SCAN+rVV10 by our DFT code.", "cubic_cell_side_angstrom": 11.238, "positions_angstrom": {"Al": [[0.52, 0.22, 7.99], [4.96, 1.99, 5.38], [6.12, 4.8, 6.62], [6.59, 2.13, 7.62], [9.99, 10.32, 5.92], [8.74, 3.49, 8.7], [5.58, 9.94, 9.59], [5.23, 3.1, 10.87], [10.29, 6.35, 3.06], [3.08, 4.01, 5.73], [5.0, 4.4, 2.85], [8.31, 7.58, 1.38]], "O": [[0.18, 2.78, 1.03], [3.9, 1.76, 10.76], [9.29, 9.17, 9.27], [6.65, 4.21, 10.89], [11.06, 4.81, 2.42], [0.37, 2.4, 3.96], [9.0, 0.15, 4.92], [2.68, 9.03, 4.15], [4.03, 4.44, 10.39], [2.09, 3.84, 7.38], [1.59, 9.99, 7.67], [8.83, 3.74, 1.43], [9.3, 2.8, 10.29], [5.89, 9.95, 0.08], [0.95, 1.23, 6.51], [4.66, 7.48, 3.55], [4.66, 10.03, 2.51], [5.13, 6.13, 7.23], [11.13, 11.16, 0.94], [8.59, 6.95, 3.19], [1.0, 7.49, 5.8], [4.16, 10.85, 9.12], [7.56, 1.43, 3.0], [3.09, 10.8, 5.72], [1.53, 5.1, 0.22], [8.67, 5.22, 9.45], [3.77, 5.52, 1.83], [3.45, 8.22, 6.76], [8.18, 1.68, 8.27], [6.82, 1.79, 0.49], [5.6, 2.36, 9.16], [9.19, 9.08, 1.0], [9.14, 8.86, 6.38], [2.58, 7.76, 1.66], [6.9, 10.48, 8.58], [0.54, 7.62, 8.75], [0.43, 10.48, 9.67], [4.98, 3.22, 1.47], [9.71, 6.42, 1.21], [3.06, 2.3, 5.1], [2.16, 1.43, 2.09], [0.44, 8.57, 0.15], [4.8, 3.67, 6.26], [0.8, 1.69, 8.99], [5.46, 2.85, 3.75], [2.5, 10.31, 0.64], [7.2, 5.3, 5.32], [6.86, 8.41, 2.21], [3.92, 4.94, 4.21], [4.97, 0.53, 4.26], [10.08, 11.11, 7.51], [10.33, 3.6, 7.79], [7.19, 3.88, 7.69], [7.28, 7.0, 0.03], [6.4, 5.49, 2.78], [5.12, 1.21, 7.06], [0.23, 7.62, 2.93], [0.38, 10.09, 5.32], [6.96, 1.94, 5.74], [8.97, 0.13, 10.47], [7.45, 7.42, 8.02], [1.63, 4.92, 5.11], [5.05, 8.31, 9.09], [10.27, 5.8, 4.79]], "Te": [[3.93, 1.43, 8.8], [6.9, 6.72, 4.09], [5.65, 1.54, 2.29], [1.25, 3.24, 2.52], [10.3, 4.68, 0.59], [1.6, 8.94, 9.44], [5.25, 8.67, 1.3], [1.64, 0.71, 0.37], [8.46, 1.9, 4.61], [4.44, 9.92, 4.48], [0.77, 3.53, 8.69], [0.31, 5.78, 6.11], [9.27, 7.79, 7.96], [5.29, 8.0, 7.24], [3.02, 6.62, 3.39], [8.75, 1.91, 0.61], [1.13, 8.98, 1.94], [3.15, 5.86, 11.18], [6.9, 5.77, 9.9], [1.68, 0.89, 4.86]], "Ti": [[1.88, 9.1, 5.96], [10.17, 9.94, 11.08], [8.55, 11.13, 8.73]]}}, "density": {"method": "The volume that VASP's r²SCAN+rVV10 gave after the learned potential's quench.", "known_error": "It was 4% from the measured density (root mean square) in 45 oxide glasses and dense films.", "g_per_cm3": 4.73}, "thermal_conductivity": {"method": "Calculated by the harmonic theory of Allen and Feldman, in r²SCAN+rVV10 without spin, by our plane-wave PAW DFT code. That relaxed the cell's atoms again at its volume, to 0.003 eV/Å, and found its force constants by perturbation theory, at 500 eV and Γ. They were interpolated to 4×4×4 wavevectors, with the long-ranged forces of the Born charges. A mode's diffusivity sums its couplings to the others by the heat flux, and we gave that sum's delta function a Gaussian's standard deviation of 1.1 meV, which is four spacings of the lower half of the modes. The modes have Bose–Einstein statistics, and the structure is frozen at every temperature. Anharmonicity, the long free paths of sound waves, any electrons' heat and a film's interfaces are left out.", "known_error": "It usually reads low, and it failed its check on films. For about 55 bulk oxide glasses at room temperature, it gave a median 0.8 of the measured value, and 0.65 to 1.1 for eight in ten. About a quarter of those were measured as diffusivities, which we multiplied by our own heat capacities. For 19 oxide and nitride films the median was 0.8 too, but that range was 0.5 to 1.6, and it predicted the changes between one laboratory's films no better than assuming none. In–Zn and In–Ga–Zn oxides read 0.45 to 0.75, and no oxide of Hf or Zr could be checked. Other temperatures are nearly unchecked, and the cold values can be much lower still, as Si₃N₄'s was at 100 K.", "at_300_k_w_per_m_k": 0.594, "along_x_y_and_z_at_300_k_w_per_m_k": [0.606, 0.611, 0.564], "by_temperature_w_per_m_k": {"100 K": 0.305, "150 K": 0.413, "200 K": 0.492, "250 K": 0.551, "300 K": 0.594, "400 K": 0.649, "500 K": 0.681, "600 K": 0.7}}, "dielectric_response": {"method": "Perturbation theory in r²SCAN+rVV10 by our DFT code, on a shifted 2×2×2 mesh, with the ions' part from the harmonic modes at Γ. One soft mode can dominate that part in a cell.", "known_error": "These weren't themselves checked against measurements. In 356 oxide cells both constants were a median 2% above those of a method in VASP, whose static constant erred by about 25% against measured oxides. That one was 1.6 to 1.8 times too high for five of nine films with much La or Zr, and only 0.4 to 0.6 of the four highest measured constants, those of Nb₂O₅, SrTa₂O₆, LaLuO₃ and a bismuth borate.", "electronic_dielectric_constant": 3.9, "static_dielectric_constant": 18.4, "mean_born_charges_e": {"Al": 3.26, "O": -2.06, "Te": 3.93, "Ti": 4.65}}, "run_times": ["r²SCAN+rVV10 relaxation, perturbation theory with a field and Allen–Feldman sums in our DFT code (99 atoms): 738 s on 16 vCPUs (AMD EPYC)."]}